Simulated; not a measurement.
{"formula": "Li2Cu5Si4O14", "space_group": "P-1", "property": "altermagnetism and spin splitting", "method": {"name": "r²SCAN+U (U = 3 eV on Cu)", "program": "dft", "known_error": "Its classing of a given order agreed with a second analysis for all 137 antiferromagnets in our tests, so it is as sure as the calculated order and structure."}, "notes": ["The remaining notes are on the crystal's structure and ground state.", "In our tests on ten oxides and oxychlorides of divalent Cu, the gap in r²SCAN with a U missed measured ones by 0.4 eV on average, and was from 1.0 too narrow to 0.4 too wide.", "r²SCAN+U can choose the wrong magnetic order, or give one to a crystal that really has none."], "structure": {"cell": {"a": 5.442, "b": 7.402, "c": 7.756, "alpha": 114.7, "beta": 90.5, "gamma": 105.95}, "sites": [["Li", "2i", 0.234, 0.1094, 0.4495], ["Cu", "1a", 0, 0, 0], ["Cu", "2i", 0.0804, 0.3876, 0.8153], ["Cu", "2i", 0.3371, 0.4222, 0.2885], ["Si", "2i", 0.2012, 0.7853, 0.5987], ["Si", "2i", 0.4975, 0.2269, 0.8595], ["O", "2i", 0.031, 0.1852, 0.2668], ["O", "2i", 0.1072, 0.8239, 0.4215], ["O", "2i", 0.2075, 0.6516, 0.038], ["O", "2i", 0.2911, 0.5822, 0.5483], ["O", "2i", 0.3028, 0.2276, 0.0177], ["O", "2i", 0.4106, 0.3351, 0.732], ["O", "2i", 0.4662, 0.9821, 0.7184]], "relaxed_in": "r²SCAN+U (U = 3 eV on Cu)", "starting_structure": "a measured one from the Crystallography Open Database"}, "values": {"is_altermagnet": false, "largest_spin_moment_within_a_sphere_μB": 0.73}, "ground_state": {"method": "r²SCAN+U", "program": "dft", "energy_above_hull_meV_per_atom": 22, "magnetic_order": "antiferromagnetic"}, "notes_on_the_results": {"notes": ["In the calculated order, spins are parallel out to 2.93 Å, and opposed in all of the Cu1–Cu3 pairs at 3.01 Å and in all of the Cu2–Cu3 pairs at 3.24 Å. An element's sites are numbered as they come in the structure. The real crystal's pattern can be another.", "It isn't an altermagnet, since a translation takes one spin's atoms to the other's, which makes the two spins' bands the same at every k-point. None of the orders that were searched is one."]}}